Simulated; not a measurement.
{"formula": "La3AuO", "space_group": "Pnma", "property": "orbital make-up of the electronic states", "method": {"name": "r²SCAN+rVV10, with Löwdin's projections of the states", "program": "our DFT code", "known_error": "In our tests on 61 crystals, our DFT code and VASP agreed within 0.05 eV on a centre and 1 point on a share nine times in ten, but another choice of orbitals often changes a share by 10 to 60% of itself, and typically moves a centre by 0.1 eV, or by 0.3 for an early metal's d and 0.7 for a metal's p."}, "notes": ["Our DFT code projects the states on free atoms' orbitals, made orthogonal by Löwdin's method, and our own script averages over energy, so counts and shares are approximate.", "A shell's centre is the mean energy of the middle 80% of its filled states, over all its element's atoms, and its marks are the means around their 10% and 90% points. Its count includes its share of the bonds, so a formally empty shell has one too.", "What a shell has below the lowest energy that is counted, as in the 2s bands of N, O and F, is left out, so its count can be short.", "Energies are from the Fermi level, and states are counted down to −12 eV. A shell may have gaps between its marks, so its centre is a mean and needn't be a level. Weight in a distant band can pull a mark far out, and the centre too.", "Densities of states are of both spins, and are converged to about 5%, except beside narrow peaks and in dips. Those at the Fermi level are averaged over about 0.1 eV, so beside a steep edge they take in its tail.", "The rest of the states lies in shells that aren't named, such as most elements' outer s, or in no orbital, as between the atoms. Most metals' empty p shells aren't projected on, so their neighbours' counts and shares take in part of that weight.", "The d shell of La is wide enough to take in part of the neighbours' states, so its weight in the filled states and at the Fermi level can be too high.", "The f shell of La is empty in the free atom, so its count is mixed in from other states, and its weight in the filled states and at the Fermi level depends much on the projection.", "These states are calculated without spin–orbit coupling, which would split Au 5d."], "structure": {"cell": {"a": 7.322, "b": 10.152, "c": 6.755}, "sites": [["La", "4c", 0.0175, 0.25, 0.1124], ["La", "8d", 0.2025, 0.0496, 0.6943], ["Au", "4c", 0.4182, 0.25, 0.9459], ["O", "4a", 0, 0, 0]], "relaxed_in": "r²SCAN+rVV10", "starting_structure": "a calculated one from the Alexandria database"}, "values": {"filled_shells": {"La 5d": {"electrons_per_atom": 2.1, "centre_eV": -1.96, "lower_mark_eV": -5.4, "upper_mark_eV": -0.2}, "La 4f": {"electrons_per_atom": 0.2, "centre_eV": -2.49, "lower_mark_eV": -5.3, "upper_mark_eV": -0.2}, "Au 5d": {"electrons_per_atom": 9.4, "centre_eV": -5.1, "lower_mark_eV": -5.3, "upper_mark_eV": -4.9}, "O 2p": {"electrons_per_atom": 4.8, "centre_eV": -5.16, "lower_mark_eV": -5.8, "upper_mark_eV": -4.6}}, "states_at_the_fermi_level_per_eV_per_atom": 0.59, "mean_states_per_eV_per_atom_in_ranges_from_the_fermi_level": {"−1.5 to 0 eV": 0.7, "−0.3 to 0 eV": 0.66, "0 to 0.3 eV": 0.59, "0 to 1.5 eV": 1.13}, "shares_at_the_fermi_level_percent": {"La 5d": 76, "La 4f": 8, "Au 5d": 3, "O 2p": 1, "the rest": 13}, "states_at_the_fermi_level_per_eV_per_atom_of_its_element": {"La 5d": 0.74, "La 4f": 0.078, "Au 5d": 0.081, "O 2p": 0.025}}, "ground_state": {"method": "r²SCAN+rVV10", "program": "our DFT code", "energy_above_hull_meV_per_atom": 16, "magnetic_order": "none"}, "notes_on_the_results": {"notes": ["Within 1.5 eV of the Fermi level the density of states, per eV and atom and averaged over about 0.1 eV, is highest (1.63) at +1.25 eV. Within 1.5 eV of the Fermi level it is lowest (0.48) at −1.45 eV."]}, "run_times": {"this_property": ["Our DFT code, r²SCAN+rVV10 single point with density of states (20 atoms, 120 k-points, 630-point k-mesh for the density of states): 88 s on 16 vCPUs (AMD EPYC)."]}}